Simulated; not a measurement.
{"material": "amorphous Al₇₂Si₂₈ oxynitride with 40% N", "nominal_atomic_percent": {"Al": 30.42, "N": 23.1, "O": 34.65, "Si": 11.83}, "how_its_cells_were_made": "The learned potential PET-MAD-S 1.6 cooled 6 melts of about 101 atoms (starting temperature 3500 to 4300 K) at 76 to 94 K/ps, with its pressure corrected to DFT's, to 45% of their starting temperature, and then to 300 K in a few ps. VASP, in r²SCAN+rVV10 without spin, then relaxed each glass's atoms and volume at 0 K. Springs kept the hot anions from pairing. So fast a quench leaves more disorder than a real glass has, and the composition may really crystallise or unmix.", "cell": "Number 4 of 6. One cell's values scatter about the glass's.", "atoms_in_the_cell": {"Al": 32, "N": 24, "O": 36, "Si": 12}, "structure": {"method": "A learned potential's quench, last relaxed in r²SCAN+rVV10 by our DFT code.", "cubic_cell_side_angstrom": 10.603, "positions_angstrom": {"Al": [[4.16, 9.96, 3.65], [9.42, 9.54, 1.91], [0.29, 2.06, 6.47], [7.66, 1.08, 3.1], [2.39, 6.3, 2.35], [6.13, 7.92, 8.88], [4.41, 5.84, 8.35], [0.81, 7.48, 10.6], [1.29, 8.7, 2.52], [0.95, 7.03, 7.66], [7.99, 6.02, 5.71], [2.65, 7.2, 5.18], [7.7, 5.79, 2.81], [3.9, 9.97, 6.31], [0.24, 0.69, 9.27], [8.54, 2.46, 8.63], [9.72, 0.17, 4.23], [8.73, 3.64, 4.89], [4.73, 9.89, 0.41], [4.08, 3.68, 10.38], [0.86, 4.59, 6.49], [5.16, 6.71, 0.6], [7.78, 10.21, 9.97], [6.64, 1.88, 0.27], [1.04, 9.79, 6.72], [2.27, 3.38, 1.79], [10.48, 4.96, 1.7], [1.87, 0.8, 4.03], [8.28, 7.21, 0.33], [1.63, 5.15, 9.57], [6.23, 3.57, 6.9], [5.36, 3.26, 2.57]], "N": [[3.47, 0.68, 4.98], [1.49, 4.79, 2.59], [7.33, 2.18, 7.34], [6.78, 6.36, 10.17], [9.38, 0.75, 2.34], [7.07, 7.55, 5.45], [7.5, 9.81, 3.57], [1.64, 0.22, 8.17], [6.46, 7.24, 2.53], [7.89, 8.97, 0.99], [5.98, 3.46, 10.33], [0.54, 0.53, 5.38], [0.34, 5.19, 8.18], [6.2, 4.78, 3.02], [4.53, 3.03, 6.5], [5.0, 7.32, 7.51], [5.18, 9.19, 5.24], [10.48, 8.49, 7.29], [10.26, 3.58, 5.72], [8.45, 1.75, 4.64], [5.14, 9.68, 2.17], [7.57, 8.94, 8.62], [4.41, 6.58, 4.78], [9.55, 7.2, 9.54]], "O": [[2.51, 8.81, 6.11], [0.51, 5.71, 0.24], [4.23, 2.9, 3.84], [8.18, 1.5, 10.08], [4.15, 6.23, 2.08], [2.26, 3.82, 10.55], [1.34, 1.91, 2.6], [9.83, 3.34, 1.66], [3.49, 2.23, 8.89], [9.63, 9.99, 9.42], [1.83, 3.0, 6.82], [8.94, 6.04, 1.58], [5.94, 4.82, 8.13], [6.57, 1.99, 2.08], [5.05, 8.28, 10.32], [7.24, 4.38, 5.73], [3.33, 0.07, 10.39], [8.41, 4.34, 9.19], [0.13, 8.81, 1.03], [4.3, 10.52, 7.87], [4.0, 3.09, 1.44], [2.12, 7.61, 1.23], [7.73, 10.26, 6.12], [1.89, 7.41, 3.66], [6.11, 0.26, 10.43], [10.1, 1.87, 8.1], [3.1, 4.68, 8.15], [2.42, 9.98, 3.08], [8.6, 6.15, 7.3], [1.89, 7.04, 9.16], [1.68, 6.18, 6.22], [4.25, 5.57, 10.12], [0.43, 1.42, 0.21], [10.34, 9.23, 3.45], [8.77, 5.41, 4.18], [5.99, 1.37, 5.09]], "Si": [[7.41, 1.27, 5.95], [6.68, 8.93, 2.29], [10.47, 1.85, 1.65], [9.4, 5.69, 8.6], [6.96, 9.22, 5.1], [4.49, 2.04, 5.14], [3.16, 0.51, 8.86], [5.26, 6.18, 3.31], [6.76, 4.75, 9.6], [3.26, 3.15, 7.55], [5.39, 7.5, 5.86], [9.25, 8.62, 8.49]]}}, "density": {"method": "The volume that VASP's r²SCAN+rVV10 gave after the learned potential's quench.", "known_error": "It was 4% from the measured density (root mean square) in 45 oxide glasses and dense films.", "g_per_cm3": 2.94}, "thermal_conductivity": {"method": "Calculated by the harmonic theory of Allen and Feldman, in r²SCAN+rVV10 without spin, by our plane-wave PAW DFT code. That relaxed the cell's atoms again at its volume, to 0.003 eV/Å, and found its force constants by perturbation theory, at 500 eV and Γ. They were interpolated to 4×4×4 wavevectors, with the long-ranged forces of the Born charges. A mode's diffusivity sums its couplings to the others by the heat flux, and we gave that sum's delta function a Gaussian's standard deviation of 1.6 meV, which is four spacings of the lower half of the modes. The modes have Bose–Einstein statistics, and the structure is frozen at every temperature. Anharmonicity, the long free paths of sound waves, any electrons' heat and a film's interfaces are left out.", "known_error": "It usually reads low, and it failed its check on films. For about 55 bulk oxide glasses at room temperature, it gave a median 0.8 of the measured value, and 0.65 to 1.1 for eight in ten. About a quarter of those were measured as diffusivities, which we multiplied by our own heat capacities. For 19 oxide and nitride films the median was 0.8 too, but that range was 0.5 to 1.6, and it predicted the changes between one laboratory's films no better than assuming none. In–Zn and In–Ga–Zn oxides read 0.45 to 0.75, and no oxide of Hf or Zr could be checked. Other temperatures are nearly unchecked, and the cold values can be much lower still, as Si₃N₄'s was at 100 K.", "cautions": ["Some of these results are doubtful; see the notes after them."], "at_300_k_w_per_m_k": 1.31, "along_x_y_and_z_at_300_k_w_per_m_k": [1.32, 1.35, 1.25], "by_temperature_w_per_m_k": {"100 K": 0.497, "150 K": 0.79, "200 K": 1.02, "250 K": 1.18, "300 K": 1.31, "400 K": 1.47, "500 K": 1.57, "600 K": 1.63}, "notes_on_the_results": {"cautions": ["In this cell, halving or doubling the Gaussian changes the value at 100 K by 12%."]}}, "dielectric_response": {"method": "Perturbation theory in r²SCAN+rVV10 by our DFT code, on a shifted 2×2×2 mesh, with the ions' part from the harmonic modes at Γ. One soft mode can dominate that part in a cell.", "known_error": "These weren't themselves checked against measurements. In 356 oxide cells both constants were a median 2% above those of a method in VASP, whose static constant erred by about 25% against measured oxides. That one was 1.6 to 1.8 times too high for five of nine films with much La or Zr, and only 0.4 to 0.6 of the four highest measured constants, those of Nb₂O₅, SrTa₂O₆, LaLuO₃ and a bismuth borate.", "electronic_dielectric_constant": 3.23, "static_dielectric_constant": 7.88, "mean_born_charges_e": {"Al": 2.71, "N": -2.24, "O": -1.93, "Si": 3.03}}, "run_times": ["r²SCAN+rVV10 relaxation, perturbation theory with a field and Allen–Feldman sums in our DFT code (104 atoms): 365 s on 16 vCPUs (AMD EPYC)."]}